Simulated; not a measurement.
{"formula": "Na3LiCe2S6", "space_group": "C2/m", "property": "spin–orbit splittings at the band edges", "method": {"name": "r²SCAN with spin–orbit coupling", "program": "dft", "known_error": "In our tests on 11 semiconductors with no atom heavier than tellurium, r²SCAN's split-off energies were typically 5% under the measured ones (in Carrier and Wei, arXiv:cond-mat/0403409), while its gaps are usually too narrow, and its spin splittings have had only one test against measurement (Sakano et al., arXiv:1205.3005)."}, "notes": ["The bands, and so the gap, were made self-consistent with spin–orbit coupling, with no atom moved.", "The crystal has an inversion, which with time reversal keeps every level twofold, so no band's spins are split.", "Coordinates of k are in the reciprocal axes of the conventional cell.", "The remaining notes are on the crystal's structure and ground state.", "r²SCAN leaves the 4f electron of trivalent Ce at the Fermi level, which can make an insulator a metal. A partly filled 4f shell has several states in r²SCAN, and a calculation can end in one that is up to 0.1 eV per atom above the lowest.", "The gap in r²SCAN is typically 20 to 30% too narrow, by our tests."], "caution": "The crystal's structure or ground state is in some doubt; see the notes after the results.", "structure": {"cell": {"a": 6.946, "b": 12.021, "c": 6.938, "beta": 109.46}, "sites": [["Na", "2a", 0, 0, 0], ["Na", "4g", 0, 0.3383, 0], ["Li", "2d", 0, 0.5, 0.5], ["Ce", "4h", 0, 0.1671, 0.5], ["S", "4i", 0.2331, 0, 0.7284], ["S", "8j", 0.2477, 0.3284, 0.7278]], "relaxed_in": "r²SCAN", "starting_structure": "a calculated one from the Alexandria database"}, "values": {"r²SCAN_gap_without_the_coupling_eV": 1.51, "r²SCAN_gap_with_the_coupling_eV": 1.43, "valence_top_at": "near k = (0.59, 0.58, −0.35)", "conduction_bottom_at": "near k = (0.03, 0.25, −0.5)", "valence_spin_splitting_meV": 0, "valence_spin_splitting_coefficient_α_eV_Å": 0, "conduction_spin_splitting_meV": 0, "conduction_spin_splitting_coefficient_α_eV_Å": 0}, "ground_state": {"method": "r²SCAN", "program": "dft", "energy_above_hull_meV_per_atom": 8, "magnetic_order": "none"}, "notes_on_the_results": {"notes": ["Without the coupling, neither edge is a threefold level that lies clear of the other bands, so no split-off energy is given.", "The remaining notes are on the crystal's structure and ground state.", "Its Ce comes out tetravalent, with no moment, which is doubtful in a compound without N, O, F or Cl: in our tests Ce was trivalent in all 30 such compounds that had a gap and a measured structure, though most of their formulas ask for that. So the real crystal, if it exists, may have moments on Ce, and then a narrower gap or none, whatever the method's usual error."]}, "run_times": {"this_property": ["r²SCAN+SOC single point with band energies (12 atoms, 36 k-points, with a search for the band edges over many further k-points): 7 s on 16 vCPUs (AMD EPYC)."]}}